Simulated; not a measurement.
{"material": "amorphous Si₅₁Al₃₈P₁₁ oxide", "family": "silicate glasses and oxynitrides", "design": {"base": "Si", "second": "P", "second_percent": 11, "third": "Al", "third_percent": 38, "fourth": null, "fourth_percent": 0, "nitrogen": 0}, "nominal_atomic_percent": {"Al": 13.26, "O": 65.1, "P": 3.84, "Si": 17.8}, "method": "One cell of this glass, which learned potentials quenched from the melt and DFT then relaxed. One cell's values scatter about the glass's. Springs kept the hot anions from pairing. So fast a quench leaves more disorder than a real glass has, and the composition may really crystallise or unmix. VASP then calculated the cells in r²SCAN+rVV10 at one k-point, without spin. A cell counts as relaxed if no force is over 0.15 eV/Å. A learned potential proposes how the ions follow a strain or a field, and directions in which it slides are pinned. That can leave one cell's modulus a fifth too high. The moduli are Voigt's averages, an upper bound. Neighbours are counted within 1.32 times the cation's usual distance to its three nearest anions, and their means are over the cations. The mean bond length averages each kind of bond's median. The formation energy is from the elements' crystals and molecules, whose runs had their own cutoff and k-meshes, with no correction. The electrons' responses are plain r²SCAN's. The spectrum is of independent electrons on a finer mesh, with the empty bands raised by HSE06's shift. Tauc's line is fitted where α is 30,000 to 200,000 per cm, and no gap is given where it ends well below the cells' lowest transitions. The index is at 633 nm, from ε∞ in a finite field, with that spectrum's dispersion.", "check_against_measurements": {"summary": "Against measurements on dense films and bulk glasses of oxides and oxynitrides, this method's mean error, and its root-mean-square error in a change, were: density 1% low and 5% (45 cases); Young's modulus 18% low and 21% (29 cases); index 1% high and 3% (34 cases); dielectric constant κ 3% low and 37% (76 cases); Tauc gap 13% low and 23% (31 cases, and 1 with no value). Over amorphous materials of all sorts, they were 1% high and 2% for 50 bond lengths, and 1% high and 13% for 53 coordination numbers. No formation energy or thermal conductivity was compared.", "properties": {"density": {"bar": "met", "least_change_taken_as_resolved": "12%"}, "Young's modulus": {"bar": "missed, with an error in a change of 21% (23% among films), against a bar of 11% and 64% for predicting no change", "least_change_taken_as_resolved": "26%"}, "refractive index": {"bar": "missed, with an error in a change of 4.1% among films, against a bar of 3.5% and 19% for predicting no change", "least_change_taken_as_resolved": "7%"}, "dielectric constant κ": {"bar": "missed, with an error in a change of 37% (45% among films), against a bar of 15% and 90% for predicting no change", "least_change_taken_as_resolved": "57%"}, "Tauc gap": {"bar": "missed, with an error in a change of 23%, against a bar of 9% and 39% for predicting no change", "least_change_taken_as_resolved": "26%"}, "mean bond length": {"bar": "missed, with an error in a change of 2.7% among films, against a bar of 2% and 22% for predicting no change", "least_change_taken_as_resolved": "4%"}, "mean coordination number": {"bar": "missed, with an error in a change of 13% (15% among films), against a bar of 10% and 69% for predicting no change", "least_change_taken_as_resolved": "17%"}}}, "atoms_in_the_cell": {"Al": 14, "O": 67, "P": 4, "Si": 18}, "density_g_per_cm3": 2.465, "youngs_modulus_gpa": 86.351, "mean_coordination": 4.139, "mean_bond_length_angstrom": 1.675, "formation_energy_ev_per_atom": -2.981, "static_dielectric_constant": 4.896, "refractive_index": 1.517, "tauc_gap_ev": 6.632, "bulk_modulus_gpa": 52.877, "shear_modulus_gpa": 35.164, "electronic_dielectric_constant": 2.276, "hse06_gap_between_levels_at_gamma_ev": 6.057, "failures": [], "structure_from_the_learned_potential": {"cubic_cell_side_angstrom": 11.209, "positions_angstrom": {"Al": [[4.694, 3.916, 6.937], [11.103, 0.266, 11.08], [3.888, 8.486, 10.452], [8.359, 8.317, 8.869], [3.724, 9.3, 7.317], [4.759, 0.688, 5.754], [0.483, 5.65, 6.579], [3.252, 8.602, 2.154], [4.727, 7.96, 5.071], [7.378, 9.625, 6.437], [4.044, 1.282, 3.112], [5.969, 9.942, 3.711], [4.578, 0.084, 9.04], [1.857, 9.446, 4.791]], "O": [[5.306, 8.052, 0.289], [1.433, 5.432, 5.071], [1.175, 4.478, 7.606], [5.745, 5.224, 7.419], [6.029, 1.006, 8.88], [5.467, 2.287, 6.498], [4.069, 11.131, 7.255], [5.271, 0.347, 4.029], [10.083, 2.96, 8.527], [11.07, 0.063, 1.853], [2.2, 4.806, 0.187], [3.159, 0.327, 1.992], [9.994, 4.485, 3.773], [4.514, 5.147, 1.071], [3.198, 9.471, 0.56], [9.864, 2.356, 2.245], [3.237, 1.444, 4.755], [4.45, 2.723, 2.314], [1.602, 9.263, 2.934], [11.121, 4.323, 10.167], [0.821, 8.354, 5.668], [0.691, 1.825, 3.851], [5.825, 6.752, 9.411], [7.052, 6.244, 0.293], [9.584, 0.386, 3.972], [7.592, 10.035, 3.092], [8.416, 9.893, 8.055], [11.096, 9.064, 0.696], [10.178, 9.204, 3.223], [7.746, 4.74, 5.023], [4.045, 0.532, 10.615], [3.441, 9.271, 5.492], [7.61, 6.483, 2.957], [2.054, 8.978, 7.827], [1.555, 0.093, 11.019], [9.82, 7.938, 9.73], [7.863, 2.339, 7.613], [1.235, 10.978, 5.225], [10.197, 10.848, 9.744], [1.43, 2.127, 6.485], [3.077, 4.722, 3.287], [10.883, 9.459, 7.584], [8.705, 4.623, 1.448], [10.701, 1.987, 10.818], [10.023, 5.507, 6.19], [4.678, 7.722, 7.083], [1.242, 2.403, 9.097], [7.275, 7.724, 7.548], [3.734, 4.587, 5.639], [8.785, 9.559, 5.437], [4.329, 9.491, 9.091], [2.804, 7.021, 1.683], [7.381, 8.462, 10.303], [9.63, 2.952, 5.84], [6.666, 0.139, 6.475], [5.774, 4.677, 3.332], [3.292, 6.878, 10.338], [3.363, 6.867, 4.565], [9.948, 0.694, 7.263], [0.086, 4.474, 1.577], [6.041, 9.232, 5.337], [3.487, 3.179, 7.961], [5.986, 6.702, 5.023], [4.655, 8.855, 3.176], [0.339, 6.628, 11.19], [9.29, 7.233, 1.088], [0.465, 7.053, 7.676]], "P": [[2.903, 5.425, 4.668], [0.775, 8.45, 7.2], [11.104, 2.879, 9.665], [6.393, 7.386, 10.697]], "Si": [[4.479, 4.298, 2.46], [5.877, 6.792, 7.707], [9.946, 3.973, 2.271], [1.625, 1.302, 5.117], [3.248, 6.021, 0.497], [3.002, 11.148, 0.44], [6.562, 1.436, 7.455], [10.616, 1.208, 3.077], [1.927, 3.1, 7.707], [9.407, 2.211, 7.236], [6.759, 5.678, 4.122], [8.956, 10.065, 3.945], [0.646, 5.081, 0.213], [9.905, 10.591, 8.203], [0.127, 9.61, 2.211], [10.383, 7.725, 11.204], [8.173, 6.154, 1.502], [9.319, 4.46, 5.239]]}}, "structure_relaxed_by_dft": {"cubic_cell_side_angstrom": 11.188, "positions_angstrom": {"Al": [[4.689, 3.9, 6.914], [11.069, 0.273, 11.067], [3.872, 8.473, 10.426], [8.342, 8.315, 8.854], [3.714, 9.289, 7.307], [4.759, 0.675, 5.739], [0.48, 5.646, 6.579], [3.238, 8.58, 2.146], [4.708, 7.95, 5.056], [7.355, 9.586, 6.433], [4.033, 1.27, 3.108], [5.96, 9.915, 3.694], [4.57, 0.088, 9.022], [1.847, 9.426, 4.779]], "O": [[5.287, 8.039, 0.278], [1.424, 5.422, 5.072], [1.182, 4.475, 7.6], [5.741, 5.206, 7.399], [6.014, 1.015, 8.861], [5.46, 2.28, 6.468], [4.055, 11.113, 7.241], [5.264, 0.338, 4.014], [10.068, 2.956, 8.507], [11.054, 0.065, 1.857], [2.209, 4.778, 0.165], [3.135, 0.316, 1.998], [9.986, 4.508, 3.764], [4.515, 5.142, 1.072], [3.179, 9.45, 0.556], [9.831, 2.352, 2.261], [3.235, 1.434, 4.749], [4.434, 2.713, 2.311], [1.608, 9.237, 2.931], [11.097, 4.32, 10.142], [0.813, 8.341, 5.664], [0.692, 1.827, 3.849], [5.829, 6.736, 9.386], [7.04, 6.253, 0.292], [9.572, 0.364, 3.981], [7.584, 9.988, 3.08], [8.399, 9.885, 8.037], [11.085, 9.053, 0.689], [10.171, 9.17, 3.221], [7.73, 4.726, 5.011], [4.044, 0.527, 10.6], [3.426, 9.253, 5.487], [7.584, 6.478, 2.954], [2.047, 8.978, 7.822], [1.543, 0.102, 10.993], [9.796, 7.906, 9.705], [7.855, 2.331, 7.582], [1.229, 10.955, 5.22], [10.177, 10.828, 9.73], [1.426, 2.121, 6.484], [3.058, 4.711, 3.28], [10.862, 9.437, 7.576], [8.693, 4.622, 1.439], [10.674, 1.989, 10.799], [9.995, 5.516, 6.196], [4.652, 7.707, 7.071], [1.237, 2.396, 9.087], [7.248, 7.739, 7.525], [3.718, 4.571, 5.626], [8.762, 9.5, 5.433], [4.333, 9.475, 9.071], [2.794, 7.004, 1.658], [7.357, 8.465, 10.279], [9.632, 2.958, 5.818], [6.654, 0.127, 6.462], [5.747, 4.67, 3.344], [3.296, 6.859, 10.292], [3.354, 6.847, 4.554], [9.947, 0.695, 7.233], [0.101, 4.445, 1.569], [6.019, 9.219, 5.323], [3.495, 3.163, 7.952], [5.97, 6.695, 5.033], [4.643, 8.829, 3.167], [0.352, 6.615, 11.178], [9.278, 7.233, 1.093], [0.484, 7.045, 7.676]], "P": [[2.888, 5.409, 4.661], [0.776, 8.439, 7.193], [11.078, 2.876, 9.649], [6.38, 7.381, 10.669]], "Si": [[4.465, 4.29, 2.456], [5.862, 6.779, 7.679], [9.931, 3.969, 2.269], [1.622, 1.302, 5.113], [3.248, 6.001, 0.475], [2.986, 11.128, 0.439], [6.552, 1.433, 7.434], [10.59, 1.202, 3.082], [1.929, 3.094, 7.704], [9.401, 2.211, 7.21], [6.743, 5.672, 4.124], [8.944, 10.02, 3.945], [0.655, 5.065, 0.208], [9.89, 10.579, 8.185], [0.133, 9.59, 2.207], [10.372, 7.71, 11.181], [8.159, 6.151, 1.499], [9.309, 4.469, 5.228]]}}, "run_times": ["melt and quench on the learned potential PET-MAD-S 1.6 (with VASP's single points, to correct its pressure), 6 runs (97 to 103 atoms): 7,112 to 7,988 s each on 4 vCPUs (AMD EPYC).", "r²SCAN+rVV10 relaxation in VASP, 6 runs (97 to 103 atoms): 191 to 763 s each on 16 vCPUs (AMD EPYC, Intel Xeon).", "r²SCAN response to a field in VASP, 4 runs (98 to 103 atoms): 670 to 2,358 s each on 16 vCPUs (AMD EPYC, Intel Xeon).", "r²SCAN response to a field in VASP (again, by damped steps, as the Born charges had missed their sum rule) (103 atoms): 1,613 s on 16 vCPUs (AMD EPYC).", "r²SCAN+rVV10 force constants in VASP, 4 runs (98 to 103 atoms): 583 to 713 s each on 16 vCPUs (AMD EPYC).", "r²SCAN+rVV10 elastic constants in VASP, 6 runs (97 to 103 atoms): 578 to 1,243 s each on 16 vCPUs (AMD EPYC, Intel Xeon).", "HSE06 levels in VASP, 4 runs (98 to 103 atoms): 117 to 163 s each on 16 vCPUs (AMD EPYC, Intel Xeon).", "r²SCAN optical spectrum in VASP, 4 runs (98 to 103 atoms): 295 to 835 s each on 16 vCPUs (AMD EPYC, Intel Xeon)."]}